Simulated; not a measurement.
{"formula": "PrAs", "space_group": "Fm-3m", "property": "dilute substitutional solute", "of": {"solute": "Mn"}, "method": {"name": "r²SCAN+rVV10 supercell, relaxed in a fixed cell and corrected for its strain", "program": "our DFT code", "known_error": "In pure non-magnetic metals, plain r²SCAN missed 22 measured heats of solution by 0.13 eV on average and up to 0.5, 32 changes of volume by 0.6 Å³ and up to 3.8, with transition metals' the worst, and 18 bindings with a vacancy by 0.07 eV and up to 0.2, and all three heats at saturation were 0.3 to 0.7 eV too high; no compound was checked."}, "notes": ["One atom of Mn took the place of one of Pr or As in a supercell of 54 atoms that repeats every 12.9 Å, and the atoms were relaxed in the fixed cell. Each of two unlike sites was calculated.", "No site between the atoms was calculated. Each cell was relaxed again after the Mn had been pushed 0.3 Å off its place, so that no symmetry could hold it. That gained no more than 0.02 eV. A lower form may still have been missed. Zero-point motion and the entropy of vibrations are left out. The 4f electrons of Pr are held in the core, so their moments are left out, and their number can't change.", "The remaining notes are on the crystal's structure and ground state.", "Pr is calculated as trivalent, with its 4f electrons held in the core, so their moment and levels are left out. Its PAW file is pslibrary's, regenerated with an added f projector that was set by agreement with VASP."], "values": {"replaces": "Pr", "heat_of_solution_from_its_element_eV": 0.94, "chemical_potential_of_the_replaced_atom_for_that_heat_from_its_element_eV": -3.55, "replaces_at_saturation": "As", "heat_of_solution_at_saturation_eV": 1.69, "change_of_volume_Å3_per_solute_atom": -11.7, "solute_moment_μB": 4.5}, "structure": {"cell": {"a": 6.068}, "sites": [["Pr", "4a", 0, 0, 0], ["As", "4b", 0.5, 0.5, 0.5]], "relaxed_in": "r²SCAN+rVV10", "starting_structure": "a measured one from the Crystallography Open Database"}, "ground_state": {"method": "r²SCAN+rVV10", "program": "our DFT code", "energy_above_hull_meV_per_atom": 0, "magnetic_order_without_4f_moments": "none"}, "notes_on_the_results": {"notes": ["Its heat of solution on Pr is 0.94 eV, counted from antiferromagnetic δ-Mn (space group Im-3m, lower in r²SCAN+rVV10 than its usual form). That is for the growth of the host that favours the solute most, with a chemical potential, counted from the element at 0 K, of −3.55 eV for Pr, in equilibrium with solid PrAs₂ from the Materials Project. The heat would be 1.67 eV on As, in the growth that favours each. So those differences needn't be site preferences. The Mn prefers the site of Pr to that of As by 4.27 eV where the host is grown poorest in Pr, and the site of As to that of Pr by 2.82 eV where it is poorest in As. At saturation the heat on As is 1.69 eV, with chemical potentials, counted from the elements at 0 K, of −0.02 eV for Mn and −3.55 eV for As, in equilibrium with elemental Pr and solid PrMn₅ (structure by analogy). That heat depends on how stable solid PrMn₅ really is, for which only a predicted structure was used. The higher the heat at saturation, the less dissolves.", "With the Mn on Pr, relaxing moves the nearest atoms: 6 As by 0.08 Å inwards. The Mn stays on the site, and as nearest neighbours has 6 As at 2.95 Å. By the cell's stress and the host's bulk modulus, each atom of Mn would shrink the crystal by 11.7 Å³, or 42% of a mean atom's volume. For the fixed cell's strain, 0.01 eV has been taken off its energy there. The Mn has a moment of 4.48 μB. A real solute's may fluctuate or be screened, which this calculation can't show, and its size and heat depend on it. The cell has a net moment of 4.58 μB, along the solute's.", "On As the Mn would change the volume by +4.0 Å³, has a moment of 4.56 μB, and has 6 Pr at 3.20 Å."]}, "run_times": {"this_property": ["Choice of a supercell: 4 s on 16 vCPUs (AMD EPYC).", "Our DFT code, r²SCAN+rVV10 single point, 3 runs (2 atoms, 15×15×15 k-mesh): 11 to 12 s each on 4 vCPUs (Intel Xeon), summing to 35 s.", "Our DFT code, r²SCAN+rVV10 single point, 4 runs (54 atoms, spin-polarised): from 16 s (16 k-points) to 53 s (5×5×5 k-mesh) on 16 vCPUs, summing to 2.6 min.", "Our DFT code, r²SCAN+rVV10 relaxation in a fixed cell, 8 runs (54 atoms, 16 k-points): from 16 s (5 steps) to 2.5 min (spin-polarised, 6 steps) on 16 vCPUs, summing to 9.3 min.", "Together these used 3.2 vCPU-hours.", "Its runs, timed or not, include those on the perfect crystal, but not any shared ones behind its elements' energies and its competing phases."]}}